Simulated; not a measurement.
{"formula": "AgCu2PdF8", "space_group": "C2/m", "property": "band gap", "method": {"name": "HSE06, without phonons or spin–orbit coupling", "program": "dft", "known_error": "In our tests on 44 magnetic insulators of 3d metals, HSE06 missed the measured gap, mostly an edge of absorption, by 0.7 eV on average, and was usually too wide."}, "notes": ["The least direct gap is taken within one spin.", "Coordinates of k are in the reciprocal axes of the conventional cell.", "The remaining notes are on the crystal's structure and ground state.", "Without a U, r²SCAN can turn an insulating oxide or halide with moments into a metal.", "r²SCAN can give a metal moments that are too large, or that the real one lacks, and can choose the wrong order."], "caution": "The crystal's structure or ground state is in some doubt; see the notes after the results.", "values": {"band_gap_eV": 0.37, "gap_type": "indirect", "valence_top_at": "zone-boundary point k = (0.5, 0.5, −0.5)", "conduction_bottom_at": "zone-boundary point k = (0, 0, 0.5)", "least_direct_gap_eV": 0.86, "least_direct_gap_at": "zone-boundary point k = (0.5, 0.5, −0.5)"}, "structure": {"cell": {"a": 6.833, "b": 6.727, "c": 6.734, "beta": 95.79}, "sites": [["Ag", "2a", 0, 0, 0], ["Cu", "4i", 0.5032, 0, 0.747], ["Pd", "2c", 0, 0, 0.5], ["F", "4i", 0.3084, 0, 0.5191], ["F", "4i", 0.3158, 0, 0.0148], ["F", "8j", 0.0076, 0.2191, 0.7323]], "relaxed_in": "r²SCAN", "starting_structure": "a calculated one from the Alexandria database"}, "ground_state": {"method": "r²SCAN", "program": "dft", "energy_above_hull_meV_per_atom": 40, "band_gap_eV": 0.0, "magnetic_order": "ferrimagnetic", "kind_of_order_is_decided_in_this_method": false}, "notes_on_the_results": {"notes": ["Both edges belong to the minority spin.", "The remaining notes are on the crystal's structure and ground state.", "The magnetic order is undecided, since the runs disagree on how the lowest states rank.", "The ground state's Fermi level lies about 0.4 eV below a gap of about 0.6 eV, with 1 hole between them for every 12 atoms."]}, "run_times": {"this_property": ["HSE06 single point with band energies, 2 runs (12 atoms, 108 k-points, spin-polarised): 72 s (bands at 7 k-points) and 2.1 min (bands at 8 k-points) on 16 vCPUs (AMD EPYC).", "PBEsol+U single point, 2 runs (12 atoms, 18 k-points, spin-polarised): 10 s each on 4 vCPUs (AMD EPYC).", "PBEsol+U search for the lowest filling of the orbitals (12 atoms, 18 k-points, spin-polarised, light settings): 14 s on 4 vCPUs (AMD EPYC).", "HSE06 single point with band energies (12 atoms, 108 k-points, bands at 8 k-points, spin-polarised): 6.2 min on 16 vCPUs (AMD EPYC).", "Together these used 2.6 vCPU-hours."]}}